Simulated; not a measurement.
{"formula": "Ag2GaAlO4", "space_group": "P-3m1", "property": "electric field gradients and quadrupole couplings", "method": {"name": "r²SCAN", "program": "dft", "known_error": "In our tests on 74 crystals, 83 quadrupole couplings of various elements lay typically 10% from the measured ones, and within 25% four times in five, though small ones can be far off."}, "notes": ["The gradients are for atoms at rest. Vzz is the tensor's principal value of largest size. A coupling is the size of eQVzz/h, for the isotope's tabulated quadrupole moment Q (Stone, IAEA, INDC(NDS)-0833, 2021). A site's number counts its element's sites in the structure's order.", "The remaining notes are on the crystal's structure and ground state.", "r²SCAN puts Cu's and Ag's filled d levels too high, so such a compound's gap is typically 0.8 to 1.5 eV too narrow, and can close."], "values": {"sites": {"Ag": {"Vzz_1e21_V_per_m2": -17.4, "asymmetry": 0.0}, "Ga": {"Vzz_1e21_V_per_m2": 2.4, "asymmetry": 0.0, "isotope": "69Ga", "quadrupole_coupling_size_MHz": 9.94, "highest_NQR_line_MHz": 4.97}, "Al": {"Vzz_1e21_V_per_m2": 1.31, "asymmetry": 0.0, "Vzz_axis": "along c", "isotope": "27Al", "quadrupole_coupling_size_MHz": 4.64, "highest_NQR_line_MHz": 1.39}, "O1": {"Vzz_1e21_V_per_m2": 3.27, "asymmetry": 0.0, "isotope": "17O", "quadrupole_coupling_size_MHz": 2.02, "highest_NQR_line_MHz": 0.607}, "O2": {"Vzz_1e21_V_per_m2": 3.42, "asymmetry": 0.0, "isotope": "17O", "quadrupole_coupling_size_MHz": 2.12, "highest_NQR_line_MHz": 0.635}}}, "structure": {"cell": {"a": 2.931, "c": 12.348}, "sites": [["Ag", "2d", "1/3", "2/3", 0.253], ["Ga", "1a", 0, 0, 0], ["Al", "1b", 0, 0, 0.5], ["O", "2d", "1/3", "2/3", 0.0827], ["O", "2d", "1/3", "2/3", 0.4238]], "relaxed_in": "r²SCAN", "starting_structure": "a calculated one from the Open Quantum Materials Database"}, "ground_state": {"method": "r²SCAN", "program": "dft", "energy_above_hull_meV_per_atom": 8, "magnetic_order": "none"}, "notes_on_the_results": {"notes": ["By Löwdin's projections, Al's p orbital along the axis of Vzz holds 0.44 electrons, and the two across it 0.42 each on average. These counts move charge from anions to cations, so they compare only between sites with like neighbours, and to about 0.03 electron. So small an imbalance says little about the gradient."]}, "run_times": {"this_property": ["r²SCAN single point with electric field gradients (8 atoms, 441 k-points): 3 s on 4 vCPUs (AMD EPYC).", "r²SCAN single point (8 atoms, 441 k-points): 4 s on 4 vCPUs (AMD EPYC).", "Together these used 28 vCPU-seconds."]}}